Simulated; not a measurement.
{"formula": "MgAg2Zn2", "space_group": "C2/m", "property": "Bader charges", "method": {"name": "r²SCAN, with Bader's analysis of the density", "program": "our DFT code", "known_error": "In our tests on over 100 crystals, our DFT code's and VASP's mean charges of an element differed by 0.01 e in the median, and by about 0.3 e at most, in perchlorates, where our DFT code's match a calculation with all the electrons."}, "notes": ["A Bader charge is not an oxidation state: in a salt it's usually smaller, and in an alloy it also counts how the atoms share the space.", "Our own script averages the atoms' charges, and gives any maximum of the density on a bond between two like atoms of a non-metal or metalloid to those atoms.", "Electrons between the atoms, as in an electride, count as an atom's unless the density has a maximum there."], "structure": {"cell": {"a": 8.663, "b": 4.144, "c": 6.156, "beta": 132.92}, "sites": [["Mg", "2a", 0, 0, 0], ["Ag", "4i", 0.4146, 0, 0.2052], ["Zn", "4i", 0.1931, 0, 0.6052]], "relaxed_in": "r²SCAN", "starting_structure": "a calculated one from the Alexandria database"}, "values": {"mean_charges_e": {"Mg": 1.58, "Ag": -0.67, "Zn": -0.11}, "mean_basin_volumes_Å3": {"Mg": 5.9, "Ag": 21.1, "Zn": 16.4}}, "ground_state": {"method": "r²SCAN", "program": "our DFT code", "energy_above_hull_meV_per_atom": 36, "magnetic_order": "none"}, "run_times": {"this_property": ["Our DFT code, r²SCAN single point with Bader charges (5 atoms, 1,152 k-points): 27 s on 4 vCPUs (AMD EPYC)."]}}